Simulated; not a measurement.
{"material": "amorphous SiO₂/largely crystalline HfO₂ with an oxide layer of 50% Dy and 50% Pr", "family": "dipole layers between amorphous silica and largely crystalline hafnia", "design": {"dopant": "Pr", "codopant": "Dy", "share": 50}, "added_cations_1e14_per_cm2": {"Dy": 3.63, "Pr": 3.63}, "method": "Learned potentials made this structure. NEP89 quenched the two films, and PET-MAD relaxed them, and then, with every mass set to 25 u, melted the middle of the stack at 5000 K, held it at 3200 K for 4.5 ps, cooled it to 1400 K in 9 ps and then to 100 K, and relaxed it. r²SCAN in our DFT code at 500 eV (PAW, Γ point, dipole correction) then relaxed it for up to 12 steps, towards 0.12 eV/Å. Atoms tagged 0 stayed where the potentials put them, and those tagged 2 moved as one body. The undoped stacks' and crystalline oxides' values were calculated beforehand in our DFT code, with the same PAW files. A threshold shift is the vacuum step of a blank, which is the same stack with a layer of HfO₂, less this stack's. The learned potential is poor for open 4f shells, so it melted Y in place of Dy, and only the DFT relaxation tells the two apart. There Dy is trivalent, with its 4f electrons held in the core, so their levels are left out of the gap. The learned potential is poor for open 4f shells, so it melted La in place of Pr, and only the DFT relaxation tells the two apart. There Pr is trivalent, with its 4f electrons held in the core, so their levels are left out of the gap.", "check_against_measurements": "This method missed its check: for six elements, differences between mean shifts were 0.32 V off, where 0.25 was allowed and predicting no change gives 0.44. That supports a large change's direction, and not its size. The other quantities are unchecked. Measured with Dy alone, in other stacks: about −0.25 V from a 1 nm cap, of which an unknown share reached the interface (Van Elshocht et al., Journal of Vacuum Science and Technology B 27, 209, 2009). No measured shift was compared for Pr.", "limits": "There is no silicon channel, gate metal or fixed charge, and the layer was put at the interface by hand. The potentials have no explicit long-range electrostatics. PET-MAD's energies favour large dipoles more than r²SCAN's do, so it probably exaggerates differences between layers. The slab's free faces can set its gap. The melt's height is fixed by an assumed volume for each oxide, which the added thickness mostly repeats.", "note": "This is one small glass. Its step scatters from glass to glass by 0.6 to 1.2 V, depending on the layer, so only the mean of many is a prediction. A state's shares are as our DFT code divides it among the atoms, and another division would give other shares.", "caution": "Some of these results are doubtful; see the notes after them.", "zero_of_the_shifts": "The blank only adds HfO₂ to HfO₂, which should shift nothing, yet its vacuum step lies 0.26 ± 0.05 V from that of the stack with no layer, for an unknown cause. So the zero of these shifts is unsure by about that much, and those from the blank were mostly more negative than the measured ones.", "threshold_shift_of_all_cells_V": {"mean": -0.549, "standard_error": 0.068, "cells": 128, "mean_from_the_stack_with_no_layer": -0.284}, "r2SCAN": {"vacuum_step_hafnia_less_silica_eV": -0.416, "slab_gap_eV": 4.393, "highest_filled_state_shares": {"Si": 0.0, "O": 0.93, "Hf": 0.03, "Dy": 0.03, "Pr": 0.02}, "lowest_empty_state_shares": {"Si": 0.06, "O": 0.54, "Hf": 0.26, "Dy": 0.02, "Pr": 0.13}, "threshold_shift_V": -1.888, "largest_force_left_eV_per_angstrom": 0.093, "dopants": {"Dy": {"effective_coordination_number": 5.9, "oxygen_bond_angstrom": 2.27, "share_of_its_oxygens_on_Si": 0.33, "share_of_its_oxygens_on_Hf": 0.62}, "Pr": {"effective_coordination_number": 5.28, "oxygen_bond_angstrom": 2.389, "share_of_its_oxygens_on_Si": 0.53, "share_of_its_oxygens_on_Hf": 0.4}}, "Si_O_Si_bridges": 43, "oxygens_on_one_Si": 10, "O_O_bonds": 0}, "structure_from_the_learned_potentials": {"cell_angstrom": [10.5, 10.5, 29.0], "elements": "Si O Si Si Si O O Si O O Si O O O O O Si O Si O O O O Si O Si Si O O O O Si O O O Si Si Si O O O Si Si Si Si O Si O O O O O O Si O O Si O O O O O O O O O Si O O Si O O Hf Hf O O O O Hf O Hf O O O O O O O Hf O O O O Hf Hf O O O Hf Hf O O Hf Hf O O O Hf O O O O O O O Hf Hf O Hf O O O O O O O O Hf O Hf O Hf Hf O O Hf O Hf O Hf O Hf Hf O O Dy O Pr O Dy O Dy O O Pr O Pr O O O O Pr O Dy", "tags": "00010100000110000111010101100011010000111011011010101100001101001110101121222121112211121121222212212221221122112221221111221112121121122122111111111111111111111111", "positions_angstrom": [[4.517, 4.554, 6.035], [3.075, 4.313, 6.728], [4.161, 9.939, 6.052], [10.397, 9.044, 12.119], [8.043, 7.101, 6.118], [4.526, 0.672, 10.025], [4.951, 3.144, 5.378], [3.866, 0.668, 8.533], [1.1, 3.578, 8.395], [8.564, 9.489, 8.484], [5.426, 1.963, 6.396], [1.296, 8.981, 11.267], [3.057, 9.484, 13.298], [9.339, 2.092, 8.123], [1.422, 2.11, 6.288], [8.844, 5.83, 5.521], [1.598, 0.598, 6.868], [7.294, 8.477, 16.471], [5.79, 0.761, 11.051], [7.267, 0.658, 10.305], [9.036, 8.365, 6.18], [6.292, 4.552, 11.74], [6.899, 2.22, 6.961], [9.328, 6.361, 13.561], [2.257, 0.732, 8.347], [5.425, 5.684, 11.036], [7.962, 9.694, 9.953], [7.51, 6.721, 7.615], [4.508, 1.939, 7.749], [8.569, 0.456, 6.226], [3.872, 5.314, 11.202], [2.638, 5.529, 12.238], [5.689, 4.797, 7.142], [5.355, 3.562, 14.111], [2.621, 10.382, 5.833], [6.006, 6.187, 7.914], [9.541, 4.578, 6.237], [8.461, 1.982, 6.742], [5.813, 9.875, 12.004], [5.766, 5.949, 9.484], [2.553, 7.11, 12.554], [9.264, 9.726, 7.016], [6.273, 3.325, 12.812], [4.045, 9.165, 14.63], [1.624, 3.633, 6.842], [3.905, 8.605, 10.836], [2.71, 8.579, 11.963], [5.227, 0.574, 5.58], [9.118, 9.513, 11.13], [0.638, 4.596, 5.978], [0.354, 3.201, 12.845], [5.017, 7.252, 7.193], [5.779, 7.096, 11.816], [5.51, 8.519, 11.11], [9.304, 4.631, 7.87], [4.519, 5.859, 5.044], [5.155, 7.275, 5.567], [0.322, 10.137, 7.061], [0.175, 10.149, 13.253], [6.671, 8.669, 9.971], [6.736, 7.377, 5.183], [1.316, 5.124, 11.389], [4.384, 8.617, 5.146], [4.37, 9.854, 7.692], [9.326, 5.302, 12.318], [9.858, 3.574, 10.368], [10.466, 4.304, 11.737], [8.979, 3.137, 5.72], [10.005, 7.679, 12.848], [10.008, 3.449, 8.755], [5.667, 2.029, 11.983], [10.066, 5.8, 14.894], [3.623, 2.895, 22.436], [1.82, 6.573, 19.769], [8.866, 1.484, 21.95], [3.625, 1.523, 23.91], [1.875, 4.013, 22.134], [9.069, 4.982, 18.076], [0.124, 2.898, 22.431], [7.0, 5.354, 19.547], [7.316, 3.661, 18.107], [3.676, 4.118, 16.475], [5.371, 1.484, 21.95], [3.62, 6.782, 23.881], [4.912, 7.815, 14.457], [0.105, 7.861, 20.263], [7.221, 2.638, 20.088], [1.878, 9.27, 22.122], [5.398, 6.585, 19.857], [5.273, 2.825, 18.281], [7.123, 4.343, 23.954], [0.056, 5.332, 20.196], [3.62, 4.34, 23.956], [0.126, 8.153, 22.402], [5.371, 5.491, 23.52], [8.872, 4.01, 22.139], [0.058, 0.073, 19.983], [3.629, 9.579, 23.94], [8.876, 0.228, 23.528], [0.126, 9.186, 18.438], [5.371, 4.011, 22.144], [0.125, 4.343, 23.949], [7.126, 8.149, 22.406], [3.398, 3.818, 18.479], [0.122, 6.783, 23.874], [5.369, 6.738, 21.928], [6.745, 5.067, 16.68], [8.843, 6.43, 19.826], [5.38, 9.267, 22.125], [1.875, 6.742, 21.924], [1.674, 7.824, 18.235], [7.018, 0.068, 20.072], [7.12, 1.525, 23.911], [0.127, 9.58, 23.94], [0.125, 1.524, 23.901], [8.784, 1.16, 19.876], [3.627, 8.15, 22.404], [7.12, 6.783, 23.882], [6.991, 9.089, 18.447], [10.323, 1.811, 15.325], [8.951, 7.695, 18.272], [9.183, 2.415, 18.214], [8.867, 6.739, 21.925], [7.13, 9.58, 23.945], [7.153, 7.871, 20.237], [3.562, 7.831, 20.26], [3.555, 2.652, 20.255], [1.875, 5.491, 23.513], [1.762, 10.427, 18.147], [7.12, 2.897, 22.437], [0.123, 2.589, 20.368], [5.365, 1.268, 19.749], [8.873, 5.491, 23.515], [2.856, 4.861, 13.676], [8.648, 10.366, 18.218], [5.378, 0.229, 23.529], [1.879, 1.486, 21.948], [8.882, 0.938, 16.409], [8.875, 9.268, 22.123], [1.878, 0.229, 23.526], [8.088, 0.293, 14.687], [0.148, 3.861, 18.82], [1.873, 1.159, 19.799], [3.664, 0.158, 19.916], [10.272, 9.763, 16.467], [3.555, 9.126, 18.273], [5.17, 10.32, 14.748], [9.248, 1.517, 13.011], [2.686, 1.714, 15.216], [6.954, 8.955, 14.47], [5.488, 10.485, 18.01], [1.366, 10.497, 15.216], [3.07, 9.17, 15.906], [3.802, 5.386, 19.628], [5.006, 1.872, 15.876], [1.691, 5.078, 18.269], [4.947, 5.56, 15.232], [7.271, 2.224, 16.612], [1.758, 2.578, 18.289], [7.756, 3.057, 13.26], [7.883, 6.878, 14.15], [1.505, 3.612, 15.111], [5.388, 7.724, 18.238], [8.453, 6.478, 16.418]]}, "structure_after_r2SCAN": {"cell_angstrom": [10.5, 10.5, 29.0], "elements": "Si O Si Si Si O O Si O O Si O O O O O Si O Si O O O O Si O Si Si O O O O Si O O O Si Si Si O O O Si Si Si Si O Si O O O O O O Si O O Si O O O O O O O O O Si O O Si O O Hf Hf O O O O Hf O Hf O O O O O O O Hf O O O O Hf Hf O O O Hf Hf O O Hf Hf O O O Hf O O O O O O O Hf Hf O Hf O O O O O O O O Hf O Hf O Hf Hf O O Hf O Hf O Hf O Hf Hf O O Dy O Pr O Dy O Dy O O Pr O Pr O O O O Pr O Dy", "tags": "00010100000110000111010101100011010000111011011010101100001101001110101121222121112211121121222212212221221122112221221111221112121121122122111111111111111111111111", "positions_angstrom": [[4.517, 4.554, 6.035], [3.075, 4.313, 6.728], [4.161, 9.939, 6.052], [10.168, 9.035, 12.004], [8.043, 7.101, 6.118], [4.457, 0.782, 10.038], [4.951, 3.144, 5.378], [3.866, 0.668, 8.533], [1.1, 3.578, 8.395], [8.564, 9.489, 8.484], [5.426, 1.963, 6.396], [0.958, 8.96, 10.984], [2.71, 9.445, 12.897], [9.339, 2.092, 8.123], [1.422, 2.11, 6.288], [8.844, 5.83, 5.521], [1.598, 0.598, 6.868], [6.58, 8.296, 16.059], [5.738, 0.747, 11.028], [7.18, 0.582, 10.237], [9.036, 8.365, 6.18], [6.208, 4.566, 11.688], [6.899, 2.22, 6.961], [9.133, 6.412, 13.369], [2.257, 0.732, 8.347], [5.275, 5.639, 10.979], [7.78, 9.583, 9.867], [7.51, 6.721, 7.615], [4.508, 1.939, 7.749], [8.569, 0.456, 6.226], [3.758, 5.125, 11.125], [2.408, 5.445, 11.987], [5.689, 4.797, 7.142], [4.927, 3.587, 13.861], [2.621, 10.382, 5.833], [6.006, 6.187, 7.914], [9.541, 4.578, 6.237], [8.461, 1.982, 6.742], [5.601, 9.799, 11.844], [5.699, 5.902, 9.45], [2.328, 7.044, 12.056], [9.264, 9.726, 7.016], [6.156, 3.415, 12.853], [3.532, 9.099, 14.301], [1.624, 3.633, 6.842], [3.66, 8.655, 10.485], [2.414, 8.551, 11.579], [5.227, 0.574, 5.58], [8.781, 9.253, 11.106], [0.638, 4.596, 5.978], [-0.006, 3.2, 12.747], [5.017, 7.252, 7.193], [5.471, 7.127, 11.655], [5.236, 8.51, 10.866], [9.304, 4.631, 7.87], [4.519, 5.859, 5.044], [5.155, 7.275, 5.567], [0.322, 10.137, 7.061], [-0.147, 10.287, 12.984], [6.427, 8.654, 9.751], [6.736, 7.377, 5.183], [1.16, 4.924, 11.098], [4.384, 8.617, 5.146], [4.37, 9.854, 7.692], [9.212, 5.443, 12.051], [9.643, 3.49, 10.314], [10.262, 4.3, 11.612], [8.979, 3.137, 5.72], [10.023, 7.707, 12.894], [10.008, 3.449, 8.755], [5.915, 1.966, 12.018], [9.654, 5.694, 14.724], [2.802, 2.713, 21.981], [1.02, 6.424, 19.318], [8.045, 1.302, 21.496], [2.804, 1.341, 23.456], [1.055, 3.831, 21.679], [8.288, 4.832, 17.699], [-0.697, 2.716, 21.977], [6.178, 5.187, 19.116], [6.557, 3.507, 17.691], [2.97, 4.058, 16.152], [4.55, 1.302, 21.495], [2.8, 6.601, 23.426], [4.387, 7.74, 14.125], [-0.704, 7.692, 19.813], [6.422, 2.464, 19.647], [1.057, 9.088, 21.667], [4.597, 6.429, 19.408], [4.485, 2.66, 17.856], [6.302, 4.162, 23.5], [-0.727, 5.168, 19.782], [2.799, 4.159, 23.502], [-0.694, 7.971, 21.948], [4.55, 5.309, 23.065], [8.051, 3.828, 21.685], [-0.725, -0.098, 19.5], [2.808, 9.397, 23.486], [8.055, 0.046, 23.073], [-0.689, 9.014, 17.978], [4.55, 3.829, 21.689], [-0.696, 4.161, 23.494], [6.305, 7.968, 21.952], [2.621, 3.657, 18.103], [-0.698, 6.601, 23.419], [4.548, 6.556, 21.473], [6.078, 4.951, 16.276], [8.045, 6.26, 19.391], [4.56, 9.086, 21.67], [1.055, 6.561, 21.469], [0.876, 7.681, 17.783], [6.218, -0.101, 19.65], [6.3, 1.343, 23.457], [-0.693, 9.399, 23.486], [-0.696, 1.342, 23.446], [7.976, 0.987, 19.439], [2.806, 7.968, 21.949], [6.3, 6.601, 23.428], [6.186, 8.924, 17.982], [9.689, 1.761, 15.106], [8.193, 7.53, 17.848], [8.412, 2.269, 17.812], [8.046, 6.557, 21.47], [6.309, 9.398, 23.491], [6.335, 7.706, 19.77], [2.754, 7.676, 19.797], [2.748, 2.471, 19.819], [1.054, 5.309, 23.058], [0.968, 10.303, 17.598], [6.3, 2.715, 21.982], [-0.666, 2.406, 19.925], [4.572, 1.086, 19.308], [8.052, 5.309, 23.06], [2.384, 4.906, 13.494], [7.832, 10.216, 17.781], [4.557, 0.047, 23.074], [1.058, 1.305, 21.494], [8.17, 0.839, 16.012], [8.055, 9.086, 21.668], [1.058, 0.047, 23.071], [7.516, 0.245, 14.214], [-0.641, 3.709, 18.415], [1.063, 0.996, 19.334], [2.835, -0.007, 19.458], [9.455, 9.594, 16.032], [2.778, 8.966, 17.842], [4.648, 10.248, 14.487], [8.782, 1.56, 12.766], [2.048, 1.664, 14.961], [6.44, 8.861, 14.053], [4.693, 10.314, 17.596], [0.752, 10.466, 15.119], [2.466, 9.048, 15.507], [2.988, 5.233, 19.22], [4.309, 1.831, 15.469], [0.894, 4.924, 17.818], [4.241, 5.556, 15.014], [6.529, 2.062, 16.235], [0.972, 2.44, 17.844], [7.586, 3.321, 13.504], [7.65, 6.962, 13.766], [0.872, 3.62, 14.924], [4.576, 7.532, 17.754], [7.798, 6.329, 16.009]]}, "notes_on_the_results": {"known_limit": "Where our DFT code holds a lanthanide's 4f shell in the core, it uses pslibrary's PAW files with an added f projector. That projector was set by agreement with VASP, so a repeat in VASP isn't wholly independent. "}, "run_times": ["melt and quench of 2 cells with the learned potential PET-MAD, 64 runs (164 atoms): 3,172 to 6,674 s each on 4 vCPUs (AMD EPYC, Intel Xeon).", "r²SCAN relaxation in our DFT code, 128 runs (164 atoms): 151 to 1,107 s each on 16 vCPUs (AMD EPYC, Intel Xeon).", "HSE06 single point in our DFT code, 4 runs (164 atoms): 592 to 872 s each on 16 vCPUs (AMD EPYC, Intel Xeon)."]}